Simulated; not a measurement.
{"formula": "Li2Cu2ZrS4", "space_group": "C2/m", "property": "electric field gradients and quadrupole couplings", "method": {"name": "r²SCAN", "program": "dft", "known_error": "In our tests on 74 crystals, 83 quadrupole couplings of various elements lay typically 10% from the measured ones, and within 25% four times in five, though small ones can be far off."}, "notes": ["The gradients are for atoms at rest. Vzz is the tensor's principal value of largest size. A coupling is the size of eQVzz/h, for the isotope's tabulated quadrupole moment Q (Stone, IAEA, INDC(NDS)-0833, 2021). A site's number counts its element's sites in the structure's order.", "The remaining notes are on the crystal's structure and ground state.", "r²SCAN puts Cu's and Ag's filled d levels too high, so such a compound's gap is typically 0.6 to 1.1 eV too narrow, and can close."], "caution": "Some of these results are doubtful; see the notes after them.", "structure": {"cell": {"a": 13.729, "b": 3.664, "c": 7.046, "beta": 119.86}, "sites": [["Li", "4i", 0.1546, 0, 0.5324], ["Cu", "4i", 0.3231, 0, 0.0232], ["Zr", "2a", 0, 0, 0], ["S", "4i", 0.22, 0, 0.2171], ["S", "4i", 0.4907, 0, 0.7345]], "relaxed_in": "r²SCAN", "starting_structure": "a calculated one, made by putting other elements into a structure from the Materials Project or the Crystallography Open Database and relaxing it with the learned potential PET-OMat"}, "values": {"sites": {"Li": {"Vzz_1e21_V_per_m2": 0.122, "asymmetry": 0.12, "isotope": "7Li", "quadrupole_coupling_size_MHz": 0.118, "highest_NQR_line_MHz": 0.059}, "Cu": {"Vzz_1e21_V_per_m2": 0.92, "asymmetry": 0.64, "Vzz_axis": "at 48° to its shortest bond (to S)", "isotope": "63Cu", "quadrupole_coupling_size_MHz": 4.92, "highest_NQR_line_MHz": 2.62}, "Zr": {"Vzz_1e21_V_per_m2": 3.38, "asymmetry": 0.53, "isotope": "91Zr", "quadrupole_coupling_size_MHz": 14.4, "highest_NQR_line_MHz": 4.11}, "S1": {"Vzz_1e21_V_per_m2": 4.12, "asymmetry": 0.47, "isotope": "33S", "quadrupole_coupling_size_MHz": 6.92, "highest_NQR_line_MHz": 3.58}, "S2": {"Vzz_1e21_V_per_m2": 2.92, "asymmetry": 0.84, "isotope": "33S", "quadrupole_coupling_size_MHz": 4.89, "highest_NQR_line_MHz": 2.72}}}, "ground_state": {"method": "r²SCAN", "program": "dft", "energy_above_hull_meV_per_atom": 21, "magnetic_order": "none"}, "notes_on_the_results": {"notes": ["By Löwdin's projections, Cu's d orbitals hold 9.77 electrons, and dxy + dx²−y² − (dxz + dyz)/2 − dz² is +0.02, with z along the axis of Vzz. These counts move charge from anions to cations, so they compare only between sites with like neighbours, and to about 0.03 electron. A positive imbalance makes Vzz more positive, but uneven p orbitals, which aren't counted, often outweigh it.", "Where the asymmetry is near 1, Vzz's sign and axis say little."]}, "run_times": {"this_property": ["r²SCAN single point with electric field gradients (9 atoms, 240 k-points): 20 s on 4 vCPUs (Intel Xeon).", "r²SCAN single point (9 atoms, 240 k-points): 24 s on 4 vCPUs (Intel Xeon).", "Together these used 2.9 vCPU-minutes."]}}